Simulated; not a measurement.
{"formula": "Co3O4", "space_group": "Fd-3m", "property": "the phonon spectrum, its stability, and the vibrational entropy and zero-point energy", "method": {"name": "harmonic phonons, starting from the crystal as relaxed in r²SCAN+U (U = 2.3 eV on Co)", "program": "dft", "settings": {"functional": "r2SCAN+U"}, "run_in": "r²SCAN+U", "as_run": ["The LO–TO splitting is from Born charges and ε∞ found by perturbation theory with PBEsol+U, on the crystal as relaxed in that, with a U of 3.32 eV on Co."], "by_quantity": ["standard entropy: r²SCAN+U, harmonic, at 298 K", "heat capacity: r²SCAN+U, harmonic, at constant volume, at 298 K", "highest phonon at Γ without LO–TO splitting: r²SCAN+U, harmonic"], "in_general": "Force constants come from frozen waves, after relaxing the crystal again if the functional is another, and the LO–TO splitting from Born charges. Anharmonicity is left out, so a structure that heat keeps stable can have imaginary modes. Soft modes depend strongly on the cell, and therefore on the functional. Nine in ten simple crystals' entropies lie within 6% of measured ones (76 tests; CRC Handbook; Robie and Hemingway, 1995). The DFT code gives the forces and Born charges. Our own scripts find the force constants and frequencies at the calculated wavevectors. phonopy interpolates between them, and the scripts sum over its modes."}, "values": {"has_no_imaginary_phonon_by_r²SCAN+U": true, "lowest_optical_phonon_at_Γ_(negative_if_imaginary)_by_r²SCAN+U_in_cm⁻¹": 201, "highest_phonon_at_Γ_without_the_LO_shift_by_r²SCAN+U_in_cm⁻¹": 711, "lowest_phonon_among_the_waves_that_double_the_cell_(negative_if_imaginary)_by_r²SCAN+U_in_cm⁻¹": 110, "most_imaginary_phonon_(negative_or_0_if_there_is_none)_by_r²SCAN+U_in_cm⁻¹": 0, "top_of_the_phonon_spectrum_by_r²SCAN+U_in_cm⁻¹": 723, "mean_phonon_frequency_by_r²SCAN+U_in_cm⁻¹": 440, "ratio_of_the_lowest_phonon_gap's_upper_edge_to_its_lower_(1_if_there_is_no_gap)_by_r²SCAN+U": 1, "zero-point_energy_by_r²SCAN+U_in_meV_per_atom": 81.8, "vibrational_entropy_at_298_K_by_r²SCAN+U_in_J/(K·mol_of_atoms)": 13.5, "harmonic_heat_capacity_at_298_K_by_r²SCAN+U_in_J/(K·mol_of_atoms)": 17.1}, "structure": {"origin_choice": 2, "cell": {"a": 8.084}, "sites": [["Co", "8a", 0.125, 0.125, 0.125], ["Co", "16d", 0.5, 0.5, 0.5], ["O", "32e", 0.2639, 0.2639, 0.2639]], "relaxed_in": "r²SCAN+U (U = 2.3 eV on Co)", "starting_structure": "a measured one from the Crystallography Open Database"}, "notes_on_the_results": {"notes": ["Harmonic phonons with r²SCAN+U, by frozen waves at 4 distinct wavevectors, interpolated by phonopy from a superlattice that is at least 11 Å across. With its moments it has less symmetry than is printed, which can split modes. The LO–TO splitting is from Born charges and ε∞ found by perturbation theory with PBEsol+U, on the crystal as relaxed in that, with a U of 3.32 eV on Co.", "Stability: no mode is imaginary at the wavevectors that were calculated, and the interpolation finds none between them, though it can miss a weak instability to a uniform strain.", "At Γ the optical modes are at 201 (×2), 204, 223 (×2), 225, 243, 244 (×2), 368 (×2), 399 (×2), 400, 444, 463 (×2), 480, 496 (×2), 530 (×2), 531 (×2), 533 (×2), 533, 541, 567 (×2), 570, 628 (×2), 633, 673 (×2), 674, 697 and 711 cm⁻¹. That is without the field of a longitudinal wave, which raises no mode above the highest. The whole spectrum's top is 723 cm⁻¹.", "On the zone's boundary, where a wave doubles the cell, the lowest mode at each point is 110 cm⁻¹ at L and 152 cm⁻¹ at X. The softest has 73% of its kinetic energy on Co and 27% on O, and moves the atoms mostly across the wavevector.", "The spectrum has no gap wider than 6 cm⁻¹.", "The mean frequency is 440 cm⁻¹. By element it is 312 for Co and 535 for O. At 298 K the root-mean-square displacement along one axis is 0.055 Å for Co and 0.062 Å for O.", "The zero-point energy is 81.8 meV per atom, and the vibrational free energy, with it, is 65 meV per atom at 298 K, −1 at 600 K and −142 at 1000 K. At 298 K the entropy is 13.5 and the heat capacity at constant volume 17.1 J/(K·mol of atoms), which is 69% of 3R. These leave out anharmonicity, thermal expansion and the spins' part.", "Dispersion: every mode's frequency in cm⁻¹ along three lines from Γ, in the reciprocal axes of the conventional cell, up to the wave that doubles the primitive cell. A point with * is interpolated. At ζ = 0 the modes have the field of a long wave along that line. The moments make some equivalent directions unlike. Each line is only one of those, and its indices don't say how it lies beside the spins' layers.", "Along (ζ, 0, 0), ζ = 0: 0 (×3), 201 (×2), 204, 223, 224, 231, 243, 244 (×2), 368 (×2), 399, 399, 403, 444, 463 (×2), 480, 496 (×2), 530 (×2), 531 (×2), 533 (×2), 533, 541, 567, 569, 610, 628 (×2), 633, 673, 673, 697, 704, 711; ζ = 1/2*: 89, 91, 143, 183, 187, 201, 226, 226, 232, 254 (×2), 263, 346, 354, 362, 363, 394, 440, 467, 480, 480, 497, 504, 515, 523, 528, 532, 535, 552, 555, 565, 568, 573, 608, 626, 627, 649, 665, 666, 688, 695, 710; ζ = 1: 152, 153, 162 (×2), 208, 209, 215, 216, 276, 276, 300, 301, 302, 306, 306, 306, 400, 401, 492, 493, 503, 507, 508, 511, 511, 514, 526, 538, 555, 556, 586, 590, 600, 602, 615, 616, 654, 656, 672, 675, 688, 693.", "Along (ζ, ζ, 0), ζ = 0: 0 (×3), 201 (×2), 204, 223, 225, 230, 243, 244 (×2), 368 (×2), 399, 400, 402, 444, 463 (×2), 480, 496 (×2), 530 (×2), 531 (×2), 533 (×2), 533, 541, 567, 570, 610, 628 (×2), 633, 673, 674, 697, 704, 711; ζ = 1/2*: 102, 128, 169, 172, 197, 204, 216, 233, 237, 247, 256, 294, 298, 351, 360, 367, 369, 424, 479, 488, 491, 503, 503, 512, 516, 520, 533, 540, 559, 562, 569, 576, 578, 606, 629, 637, 640, 644, 666, 686, 697, 713; ζ = 1: 152, 153, 162 (×2), 208, 209, 215, 216, 276, 276, 300, 301, 302, 306, 306, 306, 400, 401, 492, 493, 503, 507, 508, 511, 511, 514, 526, 538, 555, 556, 586, 590, 600, 602, 615, 616, 654, 656, 672, 675, 688, 693.", "Along (ζ, ζ, ζ), ζ = 0: as above; ζ = 1/4*: 64, 65, 137, 184, 187, 201, 224, 225, 233, 240, 261, 262, 349, 351, 369, 388, 389, 453, 461, 475, 477, 499, 499, 519, 520, 524, 536, 537, 550, 554, 559, 564, 566, 608, 629, 633, 643, 662, 663, 688, 702, 718; ζ = 1/2: 110, 112, 155, 155, 197, 222, 223, 224, 225, 261, 296, 298, 306, 312, 313, 387, 387, 438, 476, 488, 495, 502, 503, 506, 514, 515, 539, 542, 559, 561, 564, 570, 582, 599, 635, 637, 645, 649, 655, 679, 702, 723."]}, "run_times": {"this_calculation": ["r²SCAN+U single point, 48 runs (spin-polarised): from 45 s (28 atoms, 108 k-points) to 38 min (56 atoms, 54 k-points) on 16 vCPUs, summing to 9.3 h.", "PBEsol+U single point, 2 runs (28 atoms, 32 k-points, spin-polarised): 26 to 31 s each on 4 vCPUs (Intel Xeon).", "PBEsol+U single point (28 atoms, 196 k-points, spin-polarised): 20 s on 16 vCPUs (AMD EPYC).", "PBEsol+U search for the lowest filling of the orbitals (28 atoms, 16 k-points, spin-polarised, light settings): 2.1 min on 4 vCPUs (Intel Xeon).", "PBEsol+U relaxation (28 atoms, 32 k-points, spin-polarised, 5 steps): 29 s on 16 vCPUs (AMD EPYC).", "PBEsol+U single point with band energies, 3 runs (28 atoms, 196 k-points, spin-polarised): from 29 s (bands at 35 k-points) to 36 s (bands at 48 k-points) on 16 vCPUs (AMD EPYC), summing to 99 s.", "PBEsol+U DFPT permittivity and Born charges with their ground state (28 atoms, 64 k-points, 128-point k-mesh for the field's response in a reduced basis, spin-polarised): 11 min on 16 vCPUs (AMD EPYC).", "phonopy, phonon spectrum and thermal properties from given force constants (14 atoms): 3 s on 4 vCPUs (AMD EPYC).", "phonopy, phonon dispersion from given force constants (14 atoms): 1 s on 4 vCPUs (AMD EPYC).", "Together these used 153 vCPU-hours."]}}